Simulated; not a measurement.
{"formula": "Ag6Mo10O33", "space_group": "P-1", "property": "point defect", "of": {"defect": "interstitial Mo"}, "method": {"name": "r²SCAN supercell at one k-point, searched from several starting structures in PBEsol, corrected for its size, and set against HSE06's band edges", "program": "VASP 6.6.1, with our DFT code for the band edges and the permittivity, and pydefect 0.10.1 for the correction"}, "notes": ["Charges from +6 to 0 were calculated, in a supercell of 98 atoms whose images lie 9.5 Å apart. There, at one mean-value k-point, away from Γ, VASP relaxed 26 defect structures with PBEsol, and then, with r²SCAN, the best at each charge that the defect held. A relaxation stops, often at its first step in the second functional, once it is predicted to gain under 4 meV more in the first or 8 meV in the second, and that gain is counted. One that runs out of steps may have up to 50 meV left. The size correction (after Kumagai and Oba) uses a static permittivity of 12 to 30 by axis.", "Each charge's spin was chosen at a k-point that splits degenerate levels, and in PBEsol unless another came close there, so a higher one may be the true one. Only its likeliest places were calculated, so a lower one may have been missed. Only the nearest neighbours are listed, so longer bonds may be left out.", "The remaining notes are on the crystal's structure and ground state.", "r²SCAN puts Cu's and Ag's filled d levels too high, so such a compound's gap is typically 0.8 to 1.5 eV too narrow, and can close."], "caution": "Some of these results are doubtful; see the notes after them.", "values": {"stable_charges": null, "transition_levels": null, "formation_energy_with_fermi_level_at_valence_band_top_eV": null, "formation_energy_with_fermi_level_in_mid_gap_eV": null}, "structure": {"cell": {"a": 7.527, "b": 8.18, "c": 11.269, "alpha": 83.68, "beta": 77.36, "gamma": 74.75}, "sites": [["Ag", "2i", 0.1606, 0.478, 0.2098], ["Ag", "2i", 0.347, 0.0146, 0.2474], ["Ag", "2i", 0.494, 0.4472, 0.7621], ["Mo", "2i", 0.0678, 0.7647, 0.5074], ["Mo", "2i", 0.1505, 0.2041, 0.97], ["Mo", "2i", 0.182, -0.0007, 0.6842], ["Mo", "2i", 0.2904, 0.797, 0.9836], ["Mo", "2i", 0.4348, 0.2281, 0.4922], ["O", "1a", 0, 0, 0], ["O", "2i", 0.0302, 0.0115, 0.3764], ["O", "2i", 0.0373, 0.6201, 0.6264], ["O", "2i", 0.0993, 0.1713, 0.7742], ["O", "2i", 0.1054, 0.6686, 0.0218], ["O", "2i", 0.1787, 0.2122, 0.1181], ["O", "2i", 0.1778, 0.6512, 0.3814], ["O", "2i", 0.1864, 0.1756, 0.5188], ["O", "2i", 0.215, 0.8273, 0.7879], ["O", "2i", 0.2574, 0.3539, 0.8887], ["O", "2i", 0.2937, 0.8242, 0.5303], ["O", "2i", 0.327, 0.8006, 0.1301], ["O", "2i", 0.3484, 0.0065, 0.9208], ["O", "2i", 0.3915, 0.3826, 0.5917], ["O", "2i", 0.4049, 0.3306, 0.3531], ["O", "2i", 0.4432, 0.0148, 0.6216], ["O", "2i", 0.4839, 0.6509, 0.9147]], "relaxed_in": "r²SCAN", "starting_structure": "a calculated one from the Materials Project"}, "ground_state": {"method": "r²SCAN", "program": "our DFT code", "energy_above_hull_meV_per_atom": 15, "magnetic_order": "none"}, "notes_on_the_results": {"notes": ["The band edges are HSE06's, by our DFT code, 3.1 eV apart. Aligned by the mean electrostatic potential, HSE06's valence-band top lies 0.76 eV below r²SCAN's, and its conduction-band bottom 0.36 eV above r²SCAN's, whose gap is 2.00 eV with the supercell's settings. Unless it is said below, a deep level stays put while those edges move, so its depth changes by that edge's shift.", "The defect's levels aren't settled, since at a charge of +6, +4 and 0 the whole cell rearranged. Started from the same rearrangement, the perfect supercell gains nothing that matters in PBEsol, so the rearrangement is the defect's own, and reaches too far for this cell.", "The study goes on without counting those runs of the defect, so none of the numbers below is settled. That leaves no calculated state at a charge of +6, though one there may be stable. It may lie far lower, so any formation energy below may be far too high, and any charge beyond those that were calculated is a guess. As the Fermi level rises through the gap, the defect's charge goes from +5 to +3, then +2, then +1, then 0. (+5/+3) lies 1.01 eV above the valence-band top and 2.11 eV below the conduction-band bottom. It takes more than one electron at once, but there the charge +4 lies 0.02 eV higher, so near that a negative U isn't shown. (+3/+2) lies 1.69 eV above the valence-band top and 1.43 eV below the conduction-band bottom. (+2/+1) lies 2.05 eV above the valence-band top and 1.07 eV below the conduction-band bottom. (+1/0) lies 3.04 eV above the valence-band top and 0.08 eV below the conduction-band bottom.", "At a charge of +3, with one unpaired electron and 61% of the atoms' spin on three Mo, it has 5 O at 1.79 to 2.04 Å, and one Ag atom has moved 1.3 Å away from it. At a charge of +5, with one unpaired electron and 54% of the atoms' spin on one Mo, it has 4 O at 1.78 to 1.88 Å, and 2 Ag atoms have moved 0.7 to 0.8 Å off their sites. At a charge of +2, with two unpaired electrons and 72% of the atoms' spin on three Mo, it has 5 O at 1.89 to 2.08 Å, and one Ag atom has moved 1.3 Å away from it. At a charge of +1, with one unpaired electron and 83% of the atoms' spin on five Mo, it has 5 O at 1.77 to 2.09 Å, and one Ag atom has moved 1.3 Å away from it. At a charge of 0, with two unpaired electrons and 79% of the atoms' spin on four Mo, it has 4 O at 1.81 to 1.94 Å, and 2 Ag atoms have moved 0.6 to 0.8 Å off their sites.", "Formation energy, not settled: 3.88 eV with the Fermi level in mid-gap (−2.82 eV at the valence-band top and 5.98 eV at the conduction-band bottom), with a chemical potential, counted from the element at 0 K, of −5.08 eV for Mo, in equilibrium with elemental Ag, solid MoO₃ from the Materials Project and solid Ag₄Mo₅O₁₇ (structure by analogy). By these energies the crystal can't form from O₂ at 1000 K and 1 bar (−1.10 eV for O), so, of the growths that its competing phases allow, the one that needs the least of that gas is taken, whether or not it is the best. Where the energy is below zero, the defect would form until it had moved the Fermi level. These energies put the crystal 15 meV per atom above its competing phases of other formulas, which is within the functional's error, so it is taken as level with them, which narrows the chemical potentials' range or fixes them.", "At a charge of +2 the defect can capture a hole from the valence-band top, which frees 1.69 eV. Its luminescence isn't settled, since its levels aren't, so these numbers are only for information. The atoms then move, by 3.0 amu^½ Å in mass-weighted distance, and give 0.48 eV to phonons, so the emission peaks at 1.21 eV. Of that relaxation, 0.23 eV is the correction for the cell's size, mostly for the ions' polarisation beyond it. The motion and its forces are only those within the cell. By the forces that set off that motion, the phonons' mean energy is 62 meV, and so the Huang–Rhys factor is 7.7. That makes the band 0.40 eV wide at half its height in the cold, and 0.44 eV at 300 K. The two states' parabolas cross 0.76 eV up, which is the classical barrier to capture without light. Any error in HSE06's gap passes into these energies.", "At a charge of +6, +4, +2 and 0 at least one starting structure didn't settle, or rearranged the whole cell, and is left out. Where Mo has a partly filled d or f shell, its levels are less sure, since r²SCAN misplaces such a shell. The spin isn't settled, since with three unpaired electrons the charge of +1 lies only about 0.15 eV higher than with one. No run was made at a negative charge, since the search stops where PBEsol shows no level of the defect's own for more electrons, so such a state isn't ruled out. At a charge of +5 the correction for the cell's size is 2.7 eV. It takes the charge as a point, and hasn't been tested here at so high a charge, so what rests on that state is less sure than usual. (+1/0) lies inside r²SCAN's own conduction band, and is in the gap only if it really stays put while that edge moves to HSE06's.", "These further numbers aren't settled. States at a charge of +6, +4 and 0 aren't counted, since the whole cell rearranged. If they are counted, then by r²SCAN's own states, at +6, +5, +4, +3, +2, +1 and 0, (+6/+4) lies 1.13 eV above the valence-band top, (+4/+3) lies 1.44 eV below the conduction-band bottom and (+1/0) lies 0.46 eV below the conduction-band bottom. The formation energy in mid-gap is then 3.77 eV, under the conditions of growth that favour the defect most."], "on_the_method": {"known_error": "This sort of defect wasn't checked systematically, but donors' levels deeper than 0.1 eV were 0.4 eV from measured ones on average, and anion vacancies' 0.6 eV; formation energies were 0.5 eV off for Schottky and Frenkel pairs, nearly all in halides, and a like calculation of neutral oxygen vacancies was 0.8 eV off."}}, "run_times": {"this_property": ["Our DFT code, r²SCAN single point (49 atoms, 18 k-points): 11 s on 16 vCPUs (AMD EPYC).", "Our DFT code, HSE06 single point with band energies (49 atoms, 18 k-points, bands at 4 k-points): 8.1 min on 32 vCPUs (AMD EPYC).", "Our DFT code, r²SCAN single point with band energies (49 atoms, 32 k-points, bands at 4 k-points): 18 s on 16 vCPUs (AMD EPYC).", "Our DFT code, r²SCAN DFPT Γ-point phonons, permittivity and Born charges with their ground state (49 atoms, 32 k-points, further k-points of its own for the field's response): 8.8 min on 16 vCPUs (AMD EPYC).", "Our DFT code, r²SCAN DFPT Γ-point phonons with their ground state (49 atoms, 96 k-points): 34 min on 16 vCPUs (AMD EPYC).", "pydefect, finite-size charge corrections, 37 runs: 2 to 4 s each on 4 vCPUs (Intel Xeon), summing to 1.8 min.", "Its runs, timed or not, include those on the perfect crystal, and any on an element, but not those behind its hull of competing phases."]}}